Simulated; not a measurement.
{"formula": "LaRhGeO", "space_group": "P4/nmm", "property": "band gap", "method": {"name": "HSE06, without phonons or spin–orbit coupling", "program": "dft", "known_error": "In our tests HSE06 closed several narrow gaps, of up to 0.3 eV, and an optical one of 0.75 eV. A zero can also be false where the real crystal has a lower symmetry."}, "notes": ["The calculation keeps the crystal's symmetry, so it could miss a gap that needs orbitals or charges to order, or atoms to pair."], "values": {"band_gap_eV": 0.0}, "structure": {"origin_choice": 2, "cell": {"a": 4.123, "c": 8.711}, "sites": [["La", "2c", 0.25, 0.25, 0.3628], ["Rh", "2a", 0.75, 0.25, 0], ["Ge", "2c", 0.25, 0.25, 0.8525], ["O", "2b", 0.75, 0.25, 0.5]], "relaxed_in": "r²SCAN", "starting_structure": "a calculated one, made by putting other elements into a structure from the Materials Project or the Crystallography Open Database and relaxing it with the learned potential PET-OMat"}, "ground_state": {"method": "r²SCAN", "program": "dft", "energy_above_hull_meV_per_atom": 0, "band_gap_eV": 0.0, "magnetic_order": "none"}, "run_times": {"this_property": ["HSE06 single point with band energies (8 atoms, 147 k-points, bands at 4 k-points): 1.9 min on 16 vCPUs (AMD EPYC).", "HSE06 single point (8 atoms, 147 k-points): 22 s on 16 vCPUs (AMD EPYC).", "Together these used 36 vCPU-minutes."]}}